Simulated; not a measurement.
{"pair": "Xe–Bi", "atomic_numbers": [54, 83], "series": ["Short-range repulsion between Xe and another atom", "Short-range repulsion between Bi and another atom"], "about": "The energy of two neutral atoms as they're pushed together, over that of the separate atoms in the same method. It sets how an ion scatters and slows in plasma etching, sputtering and implantation. Each value is that of the lowest electronic state found with the nuclei at rest. A real collision can be too fast to stay in that state, and can eject electrons, and in a solid the neighbours change the last few eV.", "method": "All-electron calculations in PySCF, spin-unrestricted, with scalar relativity (spin-free X2C), Gaussian nuclei, density fitting and no spin–orbit coupling. The basis is Dyall's uncontracted all-electron triple-zeta one, to which we added even-tempered diffuse functions, and d and f functions in its gaps. It has no counterpoise correction. Of the functionals, r²SCAN is the main one, and only ωB97M-V has a term for dispersion.", "search": "At each distance r²SCAN searched the spins and the numbers of filled σ, π, δ and φ orbitals, in the like double-zeta basis, with real orbitals and the symmetry C2v. It moved one electron at a time, tried the neighbouring distances' configurations and orbitals, and tried opposite spins on the two atoms. The other methods ranked up to twelve of its configurations within 2 eV of its lowest, in that basis. Its own lowest few and each of theirs were then run in the triple-zeta basis, where each method gives its lowest. They all start from r²SCAN's orbitals, so they can miss a state that it puts higher or lacks, as where Hartree–Fock would part the two spins further, or slide into another of the same symmetry. No solution's stability was tested, so one may be a saddle point, and too high. For each free atom, up to eight within 2 eV were run in every method. A d-block atom was also run from every high-spin filling of its s and d orbitals, and of their hybrids. Under about 100 eV, Hartree–Fock then made a like search of its own for the pair, and gives the lower of its two results. MP2 and CCSD(T) weren't run on that search's states.", "correlated_methods": "CCSD(T) is unrestricted MP2 in the triple-zeta basis, plus the difference between CCSD(T) and MP2 in the double-zeta one, without its highest empty orbitals. For the pair it's the lowest over the configurations that are lowest in r²SCAN, ωB97M-V or MP2. A run with an amplitude over 0.6 has broken down, and isn't counted, for the pair or for an atom. CCSD(T) also needs the same Hartree–Fock determinant in both bases. So under 100 eV it isn't given where a jump in the difference between their MP2 correlation energies suggests otherwise, as at about 0.2% of points. MP2 and CCSD(T) correlate the outer 33 of the 137 electrons, and are given only at distances where a gap still lies between those and the rest. In MP2 tests of four heavy pairs that freeze shallow shells, that raised the repulsion by up to 4% at 20 to 110 eV, and by up to 16% at a few eV.", "formulas": "ZBL, Kr–C and Molière aren't calculations of this pair. They're the general screened Coulomb formulas that simulators of sputtering and implantation use, with the last two on Firsov's screening length, as in SDTrimSP's manual (Mutzke et al., report IPP 2019-02).", "numerical_checks": "A sample of 89 pairs was searched again, about twice as widely. Atoms with open d shells are the hardest to search, and there is one such atom in 39 of those pairs, and two in 14. Of the sample's 1845 distances, the second search was over 0.05 eV lower at 5 (at worst by 0.08 eV, for Mg–La at 2.2 Å, or 4% of its energy of 2.11 eV), and the first at 4 (at worst by 0.12 eV, for Br–Zr at 2 Å, or 7.1% of its energy of -1.67 eV). At 24 test geometries of 12 pairs, a much finer grid, exact integrals on the same density, and dropping fewer nearly dependent functions each moved r²SCAN's repulsion by at most 0.004 eV, and at most 0.7%.", "lab_check": "This sort of pair hasn't been checked against measurements, which we have only for pairs of noble gases. Pairs of noble gases missed our check against 26 curves of 14 pairs, which were fitted to the scattering of fast beams between 1954 and 1974, and mostly come from one review (Leonas, Sov. Phys. Usp. 15, 266 (1973)). At the middles of those curves, from 0.4 to 78 eV, r²SCAN's closest approach is off by a mean 5.4% (the mark was 5%, the signed mean is +3.7% and the worst 13%), CCSD(T)'s by 5.4% and the ZBL formula's by 9.7%. In its changes between pairs, of a mean 0.61 Å, r²SCAN is off by 21% (the mark was a third), with the right sign in 219 of the 222 over 0.1 Å.", "doubts": ["All the methods lack spin–orbit coupling, which is strong in Bi. In rough tests of six pairs with W, Pt, Pb or Bi (smeared r²SCAN without spin, in the double-zeta basis), it raised the repulsion by 8 to 48% at 2 to 5 eV, and moved it by up to 5% near 35 eV, and by at most 0.6% over 200 eV. So the last few eV are probably too low, and the free atom's spin needn't be the real one's."], "free_atoms_in_r²SCAN": {"Xe": {"spin": 0, "highest_filled_level_eV": -8.59}, "Bi": {"spin": 3, "highest_filled_level_eV": -5.56}}, "energies_eV": [{"distance_Å": 0.4, "r²SCAN": 9435.8, "LDA": 9410.3, "PBE0": 9430.1, "ωB97M-V": 9435.3, "Hartree–Fock": 9453.0, "ZBL": 10413.9, "Kr–C": 8902.0, "Molière": 10883.7}, {"distance_Å": 0.45, "r²SCAN": 6654.5, "LDA": 6632.8, "PBE0": 6650.4, "ωB97M-V": 6655.1, "Hartree–Fock": 6672.4, "ZBL": 7316.6, "Kr–C": 6165.1, "Molière": 7825.0}, {"distance_Å": 0.5, "r²SCAN": 4854.9, "LDA": 4835.7, "PBE0": 4852.1, "ωB97M-V": 4856.4, "Hartree–Fock": 4874.9, "ZBL": 5259.1, "Kr–C": 4367.6, "Molière": 5709.3}, {"distance_Å": 0.6, "r²SCAN": 2725.0, "LDA": 2708.4, "PBE0": 2723.7, "ωB97M-V": 2727.8, "Hartree–Fock": 2750.6, "ZBL": 2864.5, "Kr–C": 2312.3, "Molière": 3136.9}, {"distance_Å": 0.7, "r²SCAN": 1598.9, "LDA": 1585.4, "PBE0": 1598.2, "ωB97M-V": 1601.6, "Hartree–Fock": 1618.6, "ZBL": 1645.1, "Kr–C": 1290.7, "Molière": 1775.5}, {"distance_Å": 0.8, "r²SCAN": 990.0, "LDA": 978.7, "PBE0": 989.1, "ωB97M-V": 991.9, "Hartree–Fock": 1006.6, "MP2": 994.4, "CCSD(T)": 997.8, "ZBL": 983.1, "Kr–C": 747.8, "Molière": 1026.4}, {"distance_Å": 0.9, "r²SCAN": 628.8, "LDA": 619.8, "PBE0": 627.5, "ωB97M-V": 629.7, "Hartree–Fock": 641.0, "MP2": 631.5, "CCSD(T)": 633.7, "ZBL": 606.6, "Kr–C": 444.8, "Molière": 602.8}, {"distance_Å": 1.0, "r²SCAN": 404.4, "LDA": 397.4, "PBE0": 403.4, "ωB97M-V": 405.0, "Hartree–Fock": 413.6, "MP2": 406.0, "CCSD(T)": 407.5, "ZBL": 384.6, "Kr–C": 269.7, "Molière": 358.5}, {"distance_Å": 1.1, "r²SCAN": 265.4, "LDA": 260.0, "PBE0": 264.5, "ωB97M-V": 265.7, "Hartree–Fock": 271.9, "MP2": 266.0, "CCSD(T)": 267.2, "ZBL": 249.8, "Kr–C": 165.9, "Molière": 215.4}, {"distance_Å": 1.2, "r²SCAN": 178.5, "LDA": 174.1, "PBE0": 177.7, "ωB97M-V": 178.6, "Hartree–Fock": 183.4, "MP2": 178.5, "CCSD(T)": 179.4, "ZBL": 165.7, "Kr–C": 103.2, "Molière": 130.4}, {"distance_Å": 1.3, "r²SCAN": 122.8, "LDA": 119.1, "PBE0": 122.1, "ωB97M-V": 122.8, "Hartree–Fock": 126.7, "MP2": 122.5, "CCSD(T)": 123.3, "ZBL": 112.1, "Kr–C": 64.71, "Molière": 79.57}, {"distance_Å": 1.4, "r²SCAN": 85.92, "LDA": 82.79, "PBE0": 85.38, "ωB97M-V": 85.86, "Hartree–Fock": 89.31, "MP2": 85.51, "CCSD(T)": 86.25, "ZBL": 77.2, "Kr–C": 40.86, "Molière": 48.82}, {"distance_Å": 1.5, "r²SCAN": 60.85, "LDA": 58.12, "PBE0": 60.38, "ωB97M-V": 60.76, "Hartree–Fock": 63.85, "MP2": 60.44, "CCSD(T)": 61.1, "ZBL": 54.0, "Kr–C": 25.96, "Molière": 30.11}, {"distance_Å": 1.6, "r²SCAN": 43.39, "LDA": 40.99, "PBE0": 42.98, "ωB97M-V": 43.28, "Hartree–Fock": 46.1, "MP2": 43.04, "CCSD(T)": 43.63, "ZBL": 38.31, "Kr–C": 16.57, "Molière": 18.65}, {"distance_Å": 1.8, "r²SCAN": 22.27, "LDA": 20.38, "PBE0": 21.96, "ωB97M-V": 22.13, "Hartree–Fock": 24.51, "MP2": 22.06, "CCSD(T)": 22.5, "ZBL": 19.99, "Kr–C": 6.829, "Molière": 7.239}, {"distance_Å": 2.0, "r²SCAN": 11.51, "LDA": 9.998, "PBE0": 11.27, "ωB97M-V": 11.36, "Hartree–Fock": 13.39, "MP2": 11.43, "CCSD(T)": 11.74, "ZBL": 10.83, "Kr–C": 2.851, "Molière": 2.845}, {"distance_Å": 2.2, "r²SCAN": 6.06, "LDA": 4.821, "PBE0": 5.874, "ωB97M-V": 5.904, "Hartree–Fock": 7.668, "MP2": 6.071, "CCSD(T)": 6.274, "ZBL": 6.036, "Kr–C": 1.202, "Molière": 1.129}, {"distance_Å": 2.4, "r²SCAN": 3.369, "LDA": 2.325, "PBE0": 3.216, "ωB97M-V": 3.194, "Hartree–Fock": 4.747, "MP2": 3.439, "CCSD(T)": 3.554, "ZBL": 3.434, "Kr–C": 0.511, "Molière": 0.452}, {"distance_Å": 2.6, "r²SCAN": 2.102, "LDA": 1.206, "PBE0": 1.969, "ωB97M-V": 1.9, "Hartree–Fock": 3.279, "MP2": 2.206, "CCSD(T)": 2.249, "ZBL": 1.984, "Kr–C": 0.219, "Molière": 0.182}, {"distance_Å": 2.8, "r²SCAN": 1.486, "LDA": 0.779, "PBE0": 1.437, "ωB97M-V": 1.326, "Hartree–Fock": 2.204, "MP2": 1.525, "CCSD(T)": 1.653, "ZBL": 1.16, "Kr–C": 0.094, "Molière": 0.074}, {"distance_Å": 3.0, "r²SCAN": 0.824, "LDA": 0.455, "PBE0": 0.814, "ωB97M-V": 0.843, "Hartree–Fock": 1.354, "MP2": 0.844, "CCSD(T)": 0.94, "ZBL": 0.683, "Kr–C": 0.041, "Molière": 0.03}, {"distance_Å": 3.25, "r²SCAN": 0.381, "LDA": 0.122, "PBE0": 0.381, "ωB97M-V": 0.378, "Hartree–Fock": 0.735, "MP2": 0.384, "CCSD(T)": 0.449, "ZBL": 0.356, "Kr–C": 0.014, "Molière": 0.01}, {"distance_Å": 3.5, "r²SCAN": 0.163, "LDA": -0.015, "PBE0": 0.171, "ωB97M-V": 0.151, "Hartree–Fock": 0.398, "MP2": 0.158, "CCSD(T)": 0.202, "ZBL": 0.187, "Kr–C": 0.005, "Molière": 0.003}, {"distance_Å": 3.75, "r²SCAN": 0.06, "LDA": -0.062, "PBE0": 0.072, "ωB97M-V": 0.047, "Hartree–Fock": 0.214, "MP2": 0.05, "CCSD(T)": 0.08, "ZBL": 0.099, "Kr–C": 0.002, "Molière": 0.001}, {"distance_Å": 4.0, "r²SCAN": 0.014, "LDA": -0.069, "PBE0": 0.026, "ωB97M-V": 0.004, "Hartree–Fock": 0.114, "MP2": 0.002, "CCSD(T)": 0.022, "ZBL": 0.053, "Kr–C": 0.001, "Molière": 0.0}], "closest_approach": {"about": "The turning point of a head-on collision with that energy in the centre-of-mass frame, by interpolating each method's energies.", "values": [{"energy_eV": 1, "distance_Å": {"r²SCAN": 2.938, "LDA": 2.682, "PBE0": 2.933, "ωB97M-V": 2.931, "Hartree–Fock": 3.124, "MP2": 2.946, "CCSD(T)": 2.979, "ZBL": 2.856, "Kr–C": 2.243, "Molière": 2.226}, "formulas'_errors_in_%_of_r²SCAN's_distance": {"ZBL": -2.8, "Kr–C": -23.7, "Molière": -24.2}, "of_the_methods_but_Hartree–Fock": {"spread_in_%_of_r²SCAN's_distance": 10.1, "against_ZBL": "they disagree on the sign"}}, {"energy_eV": 3, "distance_Å": {"r²SCAN": 2.445, "LDA": 2.328, "PBE0": 2.426, "ωB97M-V": 2.422, "Hartree–Fock": 2.647, "MP2": 2.457, "CCSD(T)": 2.468, "ZBL": 2.449, "Kr–C": 1.988, "Molière": 1.989}, "formulas'_errors_in_%_of_r²SCAN's_distance": {"ZBL": 0.2, "Kr–C": -18.7, "Molière": -18.7}, "of_the_methods_but_Hartree–Fock": {"spread_in_%_of_r²SCAN's_distance": 5.7, "against_ZBL": "they disagree on the sign"}}, {"energy_eV": 10, "distance_Å": {"r²SCAN": 2.043, "LDA": 2.0, "PBE0": 2.036, "ωB97M-V": 2.039, "Hartree–Fock": 2.102, "MP2": 2.041, "CCSD(T)": 2.05, "ZBL": 2.027, "Kr–C": 1.714, "Molière": 1.731}, "formulas'_errors_in_%_of_r²SCAN's_distance": {"ZBL": -0.8, "Kr–C": -16.1, "Molière": -15.3}, "of_the_methods_but_Hartree–Fock": {"spread_in_%_of_r²SCAN's_distance": 2.5, "against_ZBL": "they disagree on the sign"}}, {"energy_eV": 30, "distance_Å": {"r²SCAN": 1.71, "LDA": 1.689, "PBE0": 1.707, "ωB97M-V": 1.709, "Hartree–Fock": 1.735, "MP2": 1.707, "CCSD(T)": 1.712, "ZBL": 1.674, "Kr–C": 1.468, "Molière": 1.501}, "formulas'_errors_in_%_of_r²SCAN's_distance": {"ZBL": -2.1, "Kr–C": -14.2, "Molière": -12.2}, "of_the_methods_but_Hartree–Fock": {"spread_in_%_of_r²SCAN's_distance": 1.4, "against_ZBL": "all stop the atoms farther apart"}}, {"energy_eV": 100, "distance_Å": {"r²SCAN": 1.357, "LDA": 1.348, "PBE0": 1.355, "ωB97M-V": 1.357, "Hartree–Fock": 1.367, "MP2": 1.356, "CCSD(T)": 1.358, "ZBL": 1.33, "Kr–C": 1.207, "Molière": 1.254}, "formulas'_errors_in_%_of_r²SCAN's_distance": {"ZBL": -2.0, "Kr–C": -11.1, "Molière": -7.6}, "of_the_methods_but_Hartree–Fock": {"spread_in_%_of_r²SCAN's_distance": 0.8, "against_ZBL": "all stop the atoms farther apart"}}, {"energy_eV": 300, "distance_Å": {"r²SCAN": 1.07, "LDA": 1.066, "PBE0": 1.07, "ωB97M-V": 1.071, "Hartree–Fock": 1.076, "MP2": 1.071, "CCSD(T)": 1.072, "ZBL": 1.057, "Kr–C": 0.978, "Molière": 1.035}, "formulas'_errors_in_%_of_r²SCAN's_distance": {"ZBL": -1.3, "Kr–C": -8.6, "Molière": -3.3}, "of_the_methods_but_Hartree–Fock": {"spread_in_%_of_r²SCAN's_distance": 0.6, "against_ZBL": "all stop the atoms farther apart"}}, {"energy_eV": 1000, "distance_Å": {"r²SCAN": 0.798, "LDA": 0.795, "PBE0": 0.798, "ωB97M-V": 0.798, "Hartree–Fock": 0.801, "ZBL": 0.797, "Kr–C": 0.746, "Molière": 0.805}, "formulas'_errors_in_%_of_r²SCAN's_distance": {"ZBL": -0.2, "Kr–C": -6.5, "Molière": 0.9}, "of_the_methods_but_Hartree–Fock": {"spread_in_%_of_r²SCAN's_distance": 0.4, "against_ZBL": "they disagree on the sign"}}, {"energy_eV": 3000, "distance_Å": {"r²SCAN": 0.583, "LDA": 0.582, "PBE0": 0.583, "ωB97M-V": 0.583, "Hartree–Fock": 0.584, "ZBL": 0.592, "Kr–C": 0.558, "Molière": 0.608}, "formulas'_errors_in_%_of_r²SCAN's_distance": {"ZBL": 1.6, "Kr–C": -4.3, "Molière": 4.3}, "of_the_methods_but_Hartree–Fock": {"spread_in_%_of_r²SCAN's_distance": 0.2, "against_ZBL": "all stop the atoms closer together"}}]}, "momentum_transfer_cross_section": {"about": "The classical scattering integral of 1 − cos θ over the impact area, at that energy in the centre-of-mass frame, by our own quadrature. A calculated curve counts only where it's positive, so the pair's attraction is left out. The nuclear stopping is the energy that the moving atom loses to one at rest, integrated over the impact area, and so is that area times half its loss in a head-on collision. It's for the elements' mean masses, and leaves out electronic stopping.", "values": [{"energy_eV": 100, "area_Å²": {"r²SCAN": 6.66, "LDA": 6.57, "PBE0": 6.64, "ωB97M-V": 6.66, "Hartree–Fock": 6.76, "MP2": 6.64, "CCSD(T)": 6.67, "ZBL": 6.36, "Kr–C": 5.14, "Molière": 5.48}, "formulas'_errors_in_%_of_r²SCAN's_area": {"ZBL": -4.5, "Kr–C": -22.9, "Molière": -17.7}, "nuclear_stopping": {"Xe on Bi": {"energy_in_the_laboratory_eV": 163, "eV_Å²": {"r²SCAN": 514.0, "ZBL": 491.0}}, "Bi on Xe": {"energy_in_the_laboratory_eV": 259, "eV_Å²": {"r²SCAN": 818.0, "ZBL": 781.0}}}}, {"energy_eV": 300, "area_Å²": {"r²SCAN": 4.21, "LDA": 4.17, "PBE0": 4.2, "ωB97M-V": 4.21, "Hartree–Fock": 4.25, "MP2": 4.21, "CCSD(T)": 4.22, "ZBL": 4.08, "Kr–C": 3.46, "Molière": 3.81}, "formulas'_errors_in_%_of_r²SCAN's_area": {"ZBL": -3.2, "Kr–C": -17.9, "Molière": -9.4}, "nuclear_stopping": {"Xe on Bi": {"energy_in_the_laboratory_eV": 488, "eV_Å²": {"r²SCAN": 975.0, "ZBL": 944.0}}, "Bi on Xe": {"energy_in_the_laboratory_eV": 778, "eV_Å²": {"r²SCAN": 1550.0, "ZBL": 1500.0}}}}, {"energy_eV": 1000, "area_Å²": {"r²SCAN": 2.41, "LDA": 2.4, "PBE0": 2.41, "ωB97M-V": 2.42, "Hartree–Fock": 2.44, "ZBL": 2.38, "Kr–C": 2.08, "Molière": 2.38}, "formulas'_errors_in_%_of_r²SCAN's_area": {"ZBL": -1.6, "Kr–C": -14.0, "Molière": -1.2}, "nuclear_stopping": {"Xe on Bi": {"energy_in_the_laboratory_eV": 1628, "eV_Å²": {"r²SCAN": 1860.0, "ZBL": 1830.0}}, "Bi on Xe": {"energy_in_the_laboratory_eV": 2592, "eV_Å²": {"r²SCAN": 2970.0, "ZBL": 2920.0}}}}, {"energy_eV": 3000, "area_Å²": {"r²SCAN": 1.33, "LDA": 1.33, "PBE0": 1.33, "ωB97M-V": 1.34, "Hartree–Fock": 1.34, "ZBL": 1.36, "Kr–C": 1.2, "Molière": 1.42}, "formulas'_errors_in_%_of_r²SCAN's_area": {"ZBL": 1.7, "Kr–C": -9.9, "Molière": 6.5}, "nuclear_stopping": {"Xe on Bi": {"energy_in_the_laboratory_eV": 4885, "eV_Å²": {"r²SCAN": 3090.0, "ZBL": 3140.0}}, "Bi on Xe": {"energy_in_the_laboratory_eV": 7775, "eV_Å²": {"r²SCAN": 4920.0, "ZBL": 5000.0}}}}]}, "electronic_states": {"about": "In r²SCAN. The screening is the energy as a share of the bare nuclei's repulsion. The spin is the excess of electrons with one spin over those with the other, or 2S. Where S² is well over S(S + 1), the determinant mixes several spin states, and its spin needn't be the true ground state's. Other methods' spins are given where their lowest configuration's differs. A dipole is positive if the second atom's end is. The next configuration's energy is over the lowest's, and is given only where one that was run lies within 1 eV. It has to differ in its numbers of σ, π, δ or φ electrons, or of doubly filled orbitals.", "values": [{"distance_Å": 0.4, "screening": 0.0585, "electrons": "46 σ, 55 π, 28 δ, 8 φ", "spin": 1, "S²": 0.75, "highest_filled_level_eV": -4.8, "dipole_D": -3.03, "starts_tried": 6}, {"distance_Å": 0.45, "screening": 0.0464, "electrons": "46 σ, 55 π, 28 δ, 8 φ", "spin": 1, "S²": 0.75, "highest_filled_level_eV": -3.9, "dipole_D": -3.09, "starts_tried": 7}, {"distance_Å": 0.5, "screening": 0.0376, "electrons": "46 σ, 55 π, 28 δ, 8 φ", "spin": 1, "S²": 0.75, "highest_filled_level_eV": -4.01, "dipole_D": -2.1, "starts_tried": 9}, {"distance_Å": 0.6, "screening": 0.0253, "electrons": "46 σ, 56 π, 27 δ, 8 φ", "spin": 1, "S²": 0.76, "highest_filled_level_eV": -4.55, "dipole_D": -0.98, "starts_tried": 22}, {"distance_Å": 0.7, "screening": 0.0173, "electrons": "47 σ, 56 π, 28 δ, 6 φ", "spin": 3, "S²": 3.76, "highest_filled_level_eV": -2.3, "dipole_D": 0.39, "spin_in_other_methods": {"PBE0": 7, "ωB97M-V": 7, "Hartree–Fock": 7}, "next_configuration_eV": 0.04, "starts_tried": 30}, {"distance_Å": 0.8, "screening": 0.0123, "electrons": "50 σ, 56 π, 27 δ, 4 φ", "spin": 1, "S²": 1.5, "highest_filled_level_eV": -3.34, "dipole_D": 0.29, "spin_in_other_methods": {"PBE0": 5, "ωB97M-V": 5, "Hartree–Fock": 5, "CCSD(T)": 5}, "next_configuration_eV": 0.17, "starts_tried": 31}, {"distance_Å": 0.9, "screening": 0.00877, "electrons": "51 σ, 58 π, 24 δ, 4 φ", "spin": 1, "S²": 1.76, "highest_filled_level_eV": -2.74, "dipole_D": 0.49, "spin_in_other_methods": {"LDA": 3, "PBE0": 3, "ωB97M-V": 3, "Hartree–Fock": 3, "MP2": 3, "CCSD(T)": 3}, "next_configuration_eV": 0.1, "starts_tried": 23}, {"distance_Å": 1.0, "screening": 0.00627, "electrons": "50 σ, 59 π, 24 δ, 4 φ", "spin": 1, "S²": 0.76, "highest_filled_level_eV": -2.47, "dipole_D": -0.92, "next_configuration_eV": 0.29, "starts_tried": 18}, {"distance_Å": 1.1, "screening": 0.00452, "electrons": "50 σ, 59 π, 24 δ, 4 φ", "spin": 1, "S²": 0.76, "highest_filled_level_eV": -2.78, "dipole_D": -1.74, "starts_tried": 15}, {"distance_Å": 1.2, "screening": 0.00332, "electrons": "50 σ, 59 π, 24 δ, 4 φ", "spin": 1, "S²": 0.76, "highest_filled_level_eV": -3.02, "dipole_D": -2.3, "starts_tried": 14}, {"distance_Å": 1.3, "screening": 0.00247, "electrons": "50 σ, 59 π, 24 δ, 4 φ", "spin": 1, "S²": 0.76, "highest_filled_level_eV": -3.19, "dipole_D": -2.72, "starts_tried": 14}, {"distance_Å": 1.4, "screening": 0.00186, "electrons": "50 σ, 59 π, 24 δ, 4 φ", "spin": 1, "S²": 0.76, "highest_filled_level_eV": -3.3, "dipole_D": -3.04, "starts_tried": 14}, {"distance_Å": 1.5, "screening": 0.00141, "electrons": "50 σ, 59 π, 24 δ, 4 φ", "spin": 1, "S²": 0.76, "highest_filled_level_eV": -3.37, "dipole_D": -3.29, "starts_tried": 14}, {"distance_Å": 1.6, "screening": 0.00108, "electrons": "50 σ, 59 π, 24 δ, 4 φ", "spin": 1, "S²": 0.76, "highest_filled_level_eV": -3.41, "dipole_D": -3.47, "starts_tried": 12}, {"distance_Å": 1.8, "screening": 0.000621, "electrons": "50 σ, 59 π, 24 δ, 4 φ", "spin": 1, "S²": 0.76, "highest_filled_level_eV": -3.47, "dipole_D": -3.61, "starts_tried": 8}, {"distance_Å": 2.0, "screening": 0.000357, "electrons": "50 σ, 59 π, 24 δ, 4 φ", "spin": 1, "S²": 0.75, "highest_filled_level_eV": -3.52, "dipole_D": -3.54, "starts_tried": 8}, {"distance_Å": 2.2, "screening": 0.000207, "electrons": "50 σ, 59 π, 24 δ, 4 φ", "spin": 1, "S²": 0.75, "highest_filled_level_eV": -3.58, "dipole_D": -3.36, "starts_tried": 9}, {"distance_Å": 2.4, "screening": 0.000125, "electrons": "50 σ, 59 π, 24 δ, 4 φ", "spin": 1, "S²": 0.75, "highest_filled_level_eV": -3.64, "dipole_D": -3.12, "starts_tried": 9}, {"distance_Å": 2.6, "screening": 8.47e-05, "electrons": "50 σ, 59 π, 24 δ, 4 φ", "spin": 1, "S²": 0.75, "highest_filled_level_eV": -3.7, "dipole_D": -2.84, "next_configuration_eV": 0.54, "starts_tried": 9}, {"distance_Å": 2.8, "screening": 6.45e-05, "electrons": "51 σ, 58 π, 24 δ, 4 φ", "spin": 3, "S²": 3.76, "highest_filled_level_eV": -3.74, "dipole_D": -1.93, "spin_in_other_methods": {"LDA": 1, "PBE0": 1, "ωB97M-V": 1}, "next_configuration_eV": 0.07, "starts_tried": 11}, {"distance_Å": 3.0, "screening": 3.83e-05, "electrons": "51 σ, 58 π, 24 δ, 4 φ", "spin": 3, "S²": 3.76, "highest_filled_level_eV": -4.23, "dipole_D": -1.52, "next_configuration_eV": 0.55, "starts_tried": 11}, {"distance_Å": 3.25, "screening": 1.92e-05, "electrons": "51 σ, 58 π, 24 δ, 4 φ", "spin": 3, "S²": 3.75, "highest_filled_level_eV": -4.71, "dipole_D": -1.06, "starts_tried": 11}, {"distance_Å": 3.5, "screening": 8.86e-06, "electrons": "51 σ, 58 π, 24 δ, 4 φ", "spin": 3, "S²": 3.75, "highest_filled_level_eV": -5.04, "dipole_D": -0.71, "starts_tried": 11}, {"distance_Å": 3.75, "screening": 3.51e-06, "electrons": "51 σ, 58 π, 24 δ, 4 φ", "spin": 3, "S²": 3.75, "highest_filled_level_eV": -5.25, "dipole_D": -0.45, "starts_tried": 11}, {"distance_Å": 4.0, "screening": 8.78e-07, "electrons": "51 σ, 58 π, 24 δ, 4 φ", "spin": 3, "S²": 3.75, "highest_filled_level_eV": -5.39, "dipole_D": -0.27, "starts_tried": 11}]}, "convergence_with_the_basis": [{"distance_Å": 0.6, "r²SCAN_eV": {"double_zeta": 2783.3, "triple_zeta": 2725.0, "quadruple_zeta": 2708.7}, "triple_over_quadruple_in_%": 0.6}, {"distance_Å": 1.1, "r²SCAN_eV": {"double_zeta": 270.1, "triple_zeta": 265.4, "quadruple_zeta": 264.4}, "triple_over_quadruple_in_%": 0.4}, {"distance_Å": 1.8, "r²SCAN_eV": {"double_zeta": 22.56, "triple_zeta": 22.27, "quadruple_zeta": 22.09}, "triple_over_quadruple_in_%": 0.8}, {"distance_Å": 2.4, "r²SCAN_eV": {"double_zeta": 3.441, "triple_zeta": 3.369, "quadruple_zeta": 3.325}, "triple_over_quadruple_in_%": 1.3}], "against_VASP": {"about": "How close VASP's PAW files can come. These are other runs than those above: r²SCAN without spin and with Fermi smearing of 0.3 eV, for the pair and its atoms, so that both codes treat spin and occupations alike. The values are free energies. VASP had its PBE-made files, a cubic box of 11 Å and the stated cutoff. Its error is against PySCF with all electrons, and includes those of its frozen cores, its overlapping spheres, its cutoff and its box, and that of PySCF's basis. The box's reached 3.5% in tests with Cs, at 3 eV. VASP's error is given as a percentage only where the all-electron repulsion is over 3 eV. A null is a run that didn't converge or finish, as VASP's may not where its spheres overlap far.", "values": [{"distance_Å": 1.1, "all_electrons_eV": 264.3, "VASP_eV": {"Xe and Bi at 400 eV": 169.1, "Xe and Bi_d at 400 eV": 305.8, "Xe_sv_GW and Bi_sv_GW at 900 eV": 280.1}, "error_in_%": {"Xe and Bi at 400 eV": -36.0, "Xe and Bi_d at 400 eV": 15.7, "Xe_sv_GW and Bi_sv_GW at 900 eV": 6.0}}, {"distance_Å": 1.2, "all_electrons_eV": 177.4, "VASP_eV": {"Xe and Bi at 400 eV": 131.9, "Xe and Bi_d at 400 eV": 213.8, "Xe_sv_GW and Bi_sv_GW at 900 eV": 188.4}, "error_in_%": {"Xe and Bi at 400 eV": -25.7, "Xe and Bi_d at 400 eV": 20.5, "Xe_sv_GW and Bi_sv_GW at 900 eV": 6.2}}, {"distance_Å": 1.3, "all_electrons_eV": 121.7, "VASP_eV": {"Xe and Bi at 400 eV": 102.0, "Xe and Bi_d at 400 eV": 148.0, "Xe_sv_GW and Bi_sv_GW at 900 eV": 129.5}, "error_in_%": {"Xe and Bi at 400 eV": -16.2, "Xe and Bi_d at 400 eV": 21.6, "Xe_sv_GW and Bi_sv_GW at 900 eV": 6.5}}, {"distance_Å": 1.4, "all_electrons_eV": 84.82, "VASP_eV": {"Xe and Bi at 400 eV": 78.06, "Xe and Bi_d at 400 eV": 101.8, "Xe_sv_GW and Bi_sv_GW at 900 eV": 89.75}, "error_in_%": {"Xe and Bi at 400 eV": -8.0, "Xe and Bi_d at 400 eV": 20.0, "Xe_sv_GW and Bi_sv_GW at 900 eV": 5.8}}, {"distance_Å": 1.5, "all_electrons_eV": 59.75, "VASP_eV": {"Xe and Bi at 400 eV": 58.98, "Xe and Bi_d at 400 eV": 69.81, "Xe_sv_GW and Bi_sv_GW at 900 eV": 62.26}, "error_in_%": {"Xe and Bi at 400 eV": -1.3, "Xe and Bi_d at 400 eV": 16.8, "Xe_sv_GW and Bi_sv_GW at 900 eV": 4.2}}, {"distance_Å": 1.6, "all_electrons_eV": 42.29, "VASP_eV": {"Xe and Bi at 400 eV": 43.84, "Xe and Bi_d at 400 eV": 47.93, "Xe_sv_GW and Bi_sv_GW at 900 eV": 43.31}, "error_in_%": {"Xe and Bi at 400 eV": 3.7, "Xe and Bi_d at 400 eV": 13.3, "Xe_sv_GW and Bi_sv_GW at 900 eV": 2.4}}, {"distance_Å": 1.8, "all_electrons_eV": 21.18, "VASP_eV": {"Xe and Bi at 400 eV": 23.0, "Xe and Bi_d at 400 eV": 22.86, "Xe_sv_GW and Bi_sv_GW at 900 eV": 21.3}, "error_in_%": {"Xe and Bi at 400 eV": 8.6, "Xe and Bi_d at 400 eV": 7.9, "Xe_sv_GW and Bi_sv_GW at 900 eV": 0.6}}, {"distance_Å": 2.0, "all_electrons_eV": 10.43, "VASP_eV": {"Xe and Bi at 400 eV": 11.43, "Xe and Bi_d at 400 eV": 11.05, "Xe_sv_GW and Bi_sv_GW at 900 eV": 10.43}, "error_in_%": {"Xe and Bi at 400 eV": 9.6, "Xe and Bi_d at 400 eV": 5.9, "Xe_sv_GW and Bi_sv_GW at 900 eV": 0.1}}, {"distance_Å": 2.2, "all_electrons_eV": 4.997, "VASP_eV": {"Xe and Bi at 400 eV": 5.485, "Xe and Bi_d at 400 eV": 5.296, "Xe_sv_GW and Bi_sv_GW at 900 eV": 4.992}, "error_in_%": {"Xe and Bi at 400 eV": 9.8, "Xe and Bi_d at 400 eV": 6.0, "Xe_sv_GW and Bi_sv_GW at 900 eV": -0.1}}, {"distance_Å": 2.4, "all_electrons_eV": 2.324, "VASP_eV": {"Xe and Bi at 400 eV": 2.553, "Xe and Bi_d at 400 eV": 2.486, "Xe_sv_GW and Bi_sv_GW at 900 eV": 2.318}}]}, "run_times": ["a free atom's levels in PySCF, in r²SCAN and then Hartree–Fock, to choose its frozen core, 2 runs (1 atoms): 4 to 11 s each on 16 vCPUs (AMD EPYC, Intel Xeon).", "all-electron runs of a free atom in PySCF: a search of its configurations in r²SCAN, and then LDA, PBE0, ωB97M-V, Hartree–Fock, MP2 and CCSD(T), 2 runs (1 atoms): 33 to 89 s each on 16 vCPUs (AMD EPYC).", "all-electron runs of the pair at each distance in PySCF: a search of its configurations in r²SCAN, and then LDA, PBE0, ωB97M-V, Hartree–Fock, MP2 and CCSD(T) (2 atoms): 8,386 s on 32 vCPUs (AMD EPYC).", "a search of the pair's configurations, in all-electron Hartree–Fock in PySCF (2 atoms): 2,161 s on 32 vCPUs (Intel Xeon).", "all-electron r²SCAN single points without spin in PySCF, of the pair and its atoms (2 atoms): 455 s on 16 vCPUs (Intel Xeon)."]}